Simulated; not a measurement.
{"formula": "Ca6As2N", "space_group": "P2_1/c", "property": "band gap", "method": {"name": "HSE06, without phonons or spin–orbit coupling", "program": "dft", "known_error": "In our tests HSE06 and r²SCAN disagreed on which magnets are half-metals, as on Co₂MnSi and Co₂FeSi, and we have no test of one spin's gap against measurement."}, "notes": ["HSE06 exaggerates a metal's splitting of the spins, and can make a half-metal of one that really has no such gap, or no moments.", "The calculation keeps the crystal's symmetry, so it could miss a gap that needs orbitals or charges to order, or atoms to pair.", "The remaining notes are on the crystal's structure and ground state.", "r²SCAN+rVV10 can give a metal moments that are too large, or that the real one lacks, and can choose the wrong order."], "caution": "The crystal's structure or ground state is in some doubt; see the notes after the results.", "structure": {"cell": {"a": 6.586, "b": 7.704, "c": 11.216, "beta": 124.49}, "sites": [["Ca", "4e", 0.1318, 0.0335, 0.2448], ["Ca", "4e", 0.2084, 0.7137, 0.054], ["Ca", "4e", 0.3623, 0.1569, 0.0559], ["As", "4e", 0.2919, 0.1069, 0.7438], ["N", "2a", 0, 0, 0]], "relaxed_in": "r²SCAN+rVV10", "starting_structure": "a calculated one from the Alexandria database"}, "values": {"band_gap_eV": 0.0, "gap_of_one_spin_eV": 0.61}, "ground_state": {"method": "r²SCAN+rVV10", "program": "dft", "energy_above_hull_meV_per_atom": 73, "band_gap_eV": 0.0, "magnetic_order": "ferromagnetic", "kind_of_order_is_decided_in_this_method": false}, "notes_on_the_results": {"notes": ["The bands touch, cross or nearly do, so any gap is under 0.05 eV.", "The band edges aren't followed once the gap has closed, so how far the bands overlap or have crossed is unknown.", "It is a half-metal in HSE06: the minority spin has a gap of 0.61 eV, with the Fermi level about 0.3 eV above the gap's lower edge.", "In r²SCAN+rVV10 it is a half-metal too.", "The remaining notes are on the crystal's structure and ground state.", "The magnetic order is undecided, since a rougher run with opposed spins, which are slight within the atomic spheres, ended near or below parallel spins and wasn't followed up.", "The ground state's bands, in r²SCAN+rVV10, touch or overlap only slightly, and that functional can close a real gap."]}, "run_times": {"this_property": ["HSE06 single point with band energies (18 atoms, 36 k-points, bands at 10 k-points, spin-polarised): 2.4 min on 32 vCPUs (Intel Xeon)."]}}